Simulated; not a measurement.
{"series": "added S, on bare Ru(10-10)", "what_changes": "the coverage", "about": "These values are gathered from the members' own records, and the series may have further members that aren't given here. A pair of members is compared in the methods that have both. The methods disagree on it if two put it in opposite orders, each by more than any stated margin, and it's otherwise too close to tell if one is within that margin. Signs are counted likewise. A percentage is null where the mean size is within the margin. Agreement between methods doesn't show that they're right.", "quantities": [{"quantity": "the mean energy of 1/2 S₂(g) → S(surface), in eV", "methods_and_checks": ["r²SCAN+rVV10, on the lowest structures that a search on learned potentials and DFT's relaxations found. A mean or a change counts from the starting surface. RPBE and rev-vdW-DF2 are single points on the r²SCAN+rVV10 structures and lattice, and of those only rev-vdW-DF2 has dispersion. The cell keeps the untreated lattice, so a modified layer can be strained. Energies have no zero-point, thermal or spin–orbit terms, and none is a barrier. Against measurements, r²SCAN+rVV10 overbound atoms on metals by a mean 12% of their bonds (28% for halogens), where RPBE erred by 5%, and its shifts of levels were off by 38%. Both missed our marks."], "members": [{"member": "1.1 per nm², or 1/8 for each (1×1) cell of the unreconstructed face", "note": "The added atoms lie on the surface, and break none of its back bonds. Its own record lists a doubt.", "r²SCAN+rVV10": -3.77, "RPBE": -3.02, "rev-vdW-DF2": -3.59}, {"member": "2.2 per nm², or 1/4 for each (1×1) cell of the unreconstructed face", "note": "The added atoms lie on the surface, and break none of its back bonds. Its own record lists a doubt.", "r²SCAN+rVV10": -3.75, "RPBE": -3.01, "rev-vdW-DF2": -3.59}, {"member": "4.4 per nm², or 1/2 for each (1×1) cell of the unreconstructed face", "note": "The added atoms lie on the surface, and break none of its back bonds. Its own record lists a doubt.", "r²SCAN+rVV10": -3.73, "RPBE": -2.98, "rev-vdW-DF2": -3.58}, {"member": "6.5 per nm², or 3/4 for each (1×1) cell of the unreconstructed face", "note": "The added atoms lie on the surface, and break none of its back bonds. Its own record lists a doubt.", "r²SCAN+rVV10": -3.53, "RPBE": -2.79, "rev-vdW-DF2": -3.39}, {"member": "8.7 per nm², or 1 for each (1×1) cell of the unreconstructed face", "note": "The added atoms lie on the surface, and break none of its back bonds. Its own record lists a doubt.", "r²SCAN+rVV10": -3.45, "RPBE": -2.69, "rev-vdW-DF2": -3.32}, {"member": "13.1 per nm², or 3/2 for each (1×1) cell of the unreconstructed face", "note": "Back bonds broken in the cell: 16. Added atoms that lie beneath a neighbour: 3. Atoms other than H, N, O, S and halogens that lie over 1.2 Å from the starting places that they best match: 4 Ru (up to 2.3 Å; 2 lifted by over 1.5 Å, and at most 1.6). New bonds among the surface's own atoms: 2 Ru–Ru. Its own record lists a doubt.", "r²SCAN+rVV10": -2.48, "RPBE": -1.82, "rev-vdW-DF2": -2.39}, {"member": "17.4 per nm², or 2 for each (1×1) cell of the unreconstructed face", "note": "Back bonds broken in the cell: 31. Added atoms that lie beneath a neighbour: 6. Atoms other than H, N, O, S and halogens that lie over 1.2 Å from the starting places that they best match: 5 Ru (up to 5.2 Å; 5 lifted by over 1.5 Å, and at most 3.8). New bonds among the surface's own atoms: 1 Ru–Ru. Its own record lists a doubt.", "r²SCAN+rVV10": -2.07, "RPBE": -1.48, "rev-vdW-DF2": -1.98}], "agreement": {"margin": 0.03, "all methods": {"on_each_member's_sign": {"agree": 7, "disagree": 0}, "on_each_pair's_order": {"agree": 18, "disagree": 0, "too_close_to_tell": 3}}, "RPBE against r²SCAN+rVV10": {"on_each_member's_sign": {"agree": 7, "disagree": 0}, "on_each_pair's_order": {"agree": 19, "disagree": 0, "too_close_to_tell": 2}, "mean_difference": 0.713, "mean_absolute_difference_as_percent_of_the_mean_size": 21.9, "mean_absolute_difference_in_changes_between_members_as_percent_of_their_mean_size": 8.8}, "rev-vdW-DF2 against r²SCAN+rVV10": {"on_each_member's_sign": {"agree": 7, "disagree": 0}, "on_each_pair's_order": {"agree": 18, "disagree": 0, "too_close_to_tell": 3}, "mean_difference": 0.134, "mean_absolute_difference_as_percent_of_the_mean_size": 4.1, "mean_absolute_difference_in_changes_between_members_as_percent_of_their_mean_size": 5.4}}}, {"quantity": "the change of the work function, in eV", "methods_and_checks": [{"for": ["1.1 per nm², or 1/8 for each (1×1) cell of the unreconstructed face", "2.2 per nm², or 1/4 for each (1×1) cell of the unreconstructed face", "4.4 per nm², or 1/2 for each (1×1) cell of the unreconstructed face", "6.5 per nm², or 3/4 for each (1×1) cell of the unreconstructed face", "8.7 per nm², or 1 for each (1×1) cell of the unreconstructed face"], "about": "r²SCAN+rVV10, on the lowest structures that a search on learned potentials and DFT's relaxations found. A mean or a change counts from the starting surface. RPBE and rev-vdW-DF2 are single points on the r²SCAN+rVV10 structures and lattice, and of those only rev-vdW-DF2 has dispersion. The cell keeps the untreated lattice, so a modified layer can be strained. Energies have no zero-point, thermal or spin–orbit terms, and none is a barrier. Against measurements, r²SCAN+rVV10 overbound atoms on metals by a mean 12% of their bonds (28% for halogens), where RPBE erred by 5%, and its shifts of levels were off by 38%. Both missed our marks."}, {"for": ["13.1 per nm², or 3/2 for each (1×1) cell of the unreconstructed face", "17.4 per nm², or 2 for each (1×1) cell of the unreconstructed face"], "about": "r²SCAN+rVV10, on the lowest structures that a search on learned potentials and DFT's relaxations found. A mean or a change counts from the starting surface. RPBE and rev-vdW-DF2 are single points on the r²SCAN+rVV10 structures and lattice, and of those only rev-vdW-DF2 has dispersion. The cell keeps the untreated lattice, so a modified layer can be strained. Energies have no zero-point, thermal or spin–orbit terms, and none is a barrier. Against measurements, r²SCAN+rVV10 overbound atoms on metals by a mean 12% of their bonds (28% for halogens), where RPBE erred by 5%, and its shifts of levels were off by 38%. Both missed our marks. A rebuilt layer's shift of levels depends on the structure that its search ended in, which all the methods share. In 76 such layers a second search moved it by a mean 22% (0.24 eV) in r²SCAN+rVV10, and by up to 2 eV, with a change of sign. It moved 78 plain overlayers' shifts by a mean 4%, and seven of those by 0.05 to 0.5 eV."}], "members": [{"member": "1.1 per nm², or 1/8 for each (1×1) cell of the unreconstructed face", "note": "Its own record lists a doubt.", "r²SCAN+rVV10": 0.0, "RPBE": 0.02, "rev-vdW-DF2": 0.0}, {"member": "2.2 per nm², or 1/4 for each (1×1) cell of the unreconstructed face", "note": "Its own record lists a doubt.", "r²SCAN+rVV10": 0.01, "RPBE": 0.04, "rev-vdW-DF2": 0.0}, {"member": "4.4 per nm², or 1/2 for each (1×1) cell of the unreconstructed face", "note": "Its own record lists a doubt.", "r²SCAN+rVV10": 0.0, "RPBE": 0.06, "rev-vdW-DF2": -0.02}, {"member": "6.5 per nm², or 3/4 for each (1×1) cell of the unreconstructed face", "note": "Its own record lists a doubt.", "r²SCAN+rVV10": 0.28, "RPBE": 0.31, "rev-vdW-DF2": 0.17}, {"member": "8.7 per nm², or 1 for each (1×1) cell of the unreconstructed face", "note": "Its own record lists a doubt.", "r²SCAN+rVV10": 0.45, "RPBE": 0.46, "rev-vdW-DF2": 0.3}, {"member": "13.1 per nm², or 3/2 for each (1×1) cell of the unreconstructed face", "note": "Its own record lists a doubt.", "r²SCAN+rVV10": 0.54, "RPBE": 0.56, "rev-vdW-DF2": 0.39}, {"member": "17.4 per nm², or 2 for each (1×1) cell of the unreconstructed face", "note": "Its own record lists a doubt.", "r²SCAN+rVV10": 0.44, "RPBE": 0.48, "rev-vdW-DF2": 0.28}], "agreement": {"margin": 0.03, "all methods": {"on_each_member's_sign": {"agree": 4, "disagree": 0, "too_close_to_tell": 3}, "on_each_pair's_order": {"agree": 17, "disagree": 0, "too_close_to_tell": 4}}, "RPBE against r²SCAN+rVV10": {"on_each_member's_sign": {"agree": 4, "disagree": 0, "too_close_to_tell": 3}, "on_each_pair's_order": {"agree": 17, "disagree": 0, "too_close_to_tell": 4}, "mean_difference": 0.03, "mean_absolute_difference_as_percent_of_the_mean_size": 12.2, "mean_absolute_difference_in_changes_between_members_as_percent_of_their_mean_size": 6.8}, "rev-vdW-DF2 against r²SCAN+rVV10": {"on_each_member's_sign": {"agree": 4, "disagree": 0, "too_close_to_tell": 3}, "on_each_pair's_order": {"agree": 17, "disagree": 0, "too_close_to_tell": 4}, "mean_difference": -0.0857, "mean_absolute_difference_as_percent_of_the_mean_size": 34.9, "mean_absolute_difference_in_changes_between_members_as_percent_of_their_mean_size": 30.2}}}, {"quantity": "the energy to take off Ru(g), in eV", "methods_and_checks": ["r²SCAN+rVV10. Each value is one local removal from the lowest structure that a search found, with ligands from within 5 Å. What stays behind was only relaxed, so a value is an upper bound, and can jump by several eV between members with the atom that was within reach and how well its hole heals. All the methods share those structures, so their agreement doesn't make such a jump a trend in etching. None has been checked against a measurement. RPBE and rev-vdW-DF2 are single points on the r²SCAN+rVV10 structures and lattice, and of those only rev-vdW-DF2 has dispersion. The cell keeps the untreated lattice, so a modified layer can be strained. Energies have no zero-point, thermal or spin–orbit terms, and none is a barrier."], "members": [{"member": "1.1 per nm², or 1/8 for each (1×1) cell of the unreconstructed face", "note": "Bonds cut: 8 Ru–Ru and 1 Ru–S. Its own record lists a doubt.", "r²SCAN+rVV10": 7.9, "RPBE": 6.92, "rev-vdW-DF2": 8.27}, {"member": "2.2 per nm², or 1/4 for each (1×1) cell of the unreconstructed face", "note": "Bonds cut: 8 Ru–Ru and 1 Ru–S. Its own record lists a doubt.", "r²SCAN+rVV10": 7.7, "RPBE": 6.74, "rev-vdW-DF2": 8.1}, {"member": "4.4 per nm², or 1/2 for each (1×1) cell of the unreconstructed face", "note": "Bonds cut: 8 Ru–Ru and 1 Ru–S. Its own record lists a doubt.", "r²SCAN+rVV10": 7.5, "RPBE": 6.53, "rev-vdW-DF2": 7.93}, {"member": "6.5 per nm², or 3/4 for each (1×1) cell of the unreconstructed face", "note": "Bonds cut: 8 Ru–Ru and 2 Ru–S. Its own record lists a doubt.", "r²SCAN+rVV10": 7.69, "RPBE": 6.73, "rev-vdW-DF2": 8.15}, {"member": "8.7 per nm², or 1 for each (1×1) cell of the unreconstructed face", "note": "Bonds cut: 8 Ru–Ru and 2 Ru–S. Its own record lists a doubt.", "r²SCAN+rVV10": 8.88, "RPBE": 7.83, "rev-vdW-DF2": 9.2}, {"member": "13.1 per nm², or 3/2 for each (1×1) cell of the unreconstructed face", "note": "Bonds cut: 10 Ru–Ru and 1 Ru–S. Its own record lists a doubt.", "r²SCAN+rVV10": 7.82, "RPBE": 6.93, "rev-vdW-DF2": 8.3}, {"member": "17.4 per nm², or 2 for each (1×1) cell of the unreconstructed face", "note": "Bonds cut: 4 Ru–S and 1 Ru–Ru. Its own record lists a doubt.", "r²SCAN+rVV10": 6.93, "RPBE": 6.14, "rev-vdW-DF2": 7.41}], "agreement": {"margin": 0.03, "all methods": {"on_each_member's_sign": {"agree": 7, "disagree": 0}, "on_each_pair's_order": {"agree": 19, "disagree": 0, "too_close_to_tell": 2}}, "RPBE against r²SCAN+rVV10": {"on_each_member's_sign": {"agree": 7, "disagree": 0}, "on_each_pair's_order": {"agree": 19, "disagree": 0, "too_close_to_tell": 2}, "mean_difference": -0.943, "mean_absolute_difference_as_percent_of_the_mean_size": 12.1, "mean_absolute_difference_in_changes_between_members_as_percent_of_their_mean_size": 14.3}, "rev-vdW-DF2 against r²SCAN+rVV10": {"on_each_member's_sign": {"agree": 7, "disagree": 0}, "on_each_pair's_order": {"agree": 19, "disagree": 0, "too_close_to_tell": 2}, "mean_difference": 0.42, "mean_absolute_difference_as_percent_of_the_mean_size": 5.4, "mean_absolute_difference_in_changes_between_members_as_percent_of_their_mean_size": 11.2}}}]}